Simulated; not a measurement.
{"formula": "Mg3In2S6", "space_group": "R3", "property": "Pockels effect", "method": {"name": "r²SCAN perturbation theory for χ⁽²⁾, the Raman tensors and the Born charges, and r²SCAN+rVV10 finite displacements for the vibrations at Γ, in a clamped cell at 0 K and at low optical frequency", "program": "The DFT code, with our own scripts for combining those by Veithen, Gonze and Ghosez's formula", "known_error": "In our tests on ten bulk crystals with gaps over 1.5 eV in r²SCAN, a main entry was typically 16% from the measured one and 0.6 to 1.3 times it, but three or four times off against films of AlN and GaN, and other entries were rougher."}, "notes": ["r is in Voigt's notation, with x along a and z along c. Symmetry gives the entries that aren't listed, and all change sign in the inverted crystal.", "Each largest value is over all polarisations of the light and directions of the field. The field's sense, which isn't given, is the one that makes r positive, and its parts' signs follow that.", "A field E changes the refractive index n by −n³rE/2.", "The remaining notes are on the crystal's structure and ground state.", "The gap in r²SCAN+rVV10 is typically 20 to 30% too narrow, by our tests."], "values": {"largest_r_pm_per_V": 2.44, "largest_n3r_pm_per_V": 23.3, "largest_n3r_over_the_permittivity_along_the_field_pm_per_V": 2.95, "of_the_largest_r": {"light_polarised": "at θ = 80° from z and φ = −59° from x", "field": "at θ = 48° from z and φ = −66° from x", "electrons_part_pm_per_V": 1.4, "ions_part_pm_per_V": 1.04, "clamped_permittivity_along_the_field": 8.36, "vibrations_that_give_most": [{"frequency_cm-1": 87, "part_pm_per_V": 0.92, "kinetic_energy": "53% on S and 38% on In"}, {"frequency_cm-1": 250, "part_pm_per_V": -0.43, "kinetic_energy": "64% on S, 23% on In and 13% on Mg"}]}, "of_the_largest_n3r_over_the_permittivity": {"light_polarised": "at θ = 77° from z and φ = −60° from x", "field": "at θ = 66° from z and φ = −65° from x", "refractive_index": 2.122, "r_pm_per_V": 2.34, "electrons_part_pm_per_V": 1.53, "ions_part_pm_per_V": 0.81, "clamped_permittivity_along_the_field": 7.56, "vibrations_that_give_most": [{"frequency_cm-1": 87, "part_pm_per_V": 0.55, "kinetic_energy": "53% on S and 38% on In"}, {"frequency_cm-1": 115, "part_pm_per_V": 0.33, "kinetic_energy": "58% on S, 22% on In and 20% on Mg"}]}, "r_pm_per_V": {"r13": 1.7, "r11": -1.63, "r33": -0.77, "r51": 0.67, "r22": -0.14, "r41": 0.08}, "electrons_parts_pm_per_V": {"r13": 0.54, "r11": -1.3, "r33": -1.1, "r51": 0.54, "r22": -0.03, "r41": 0.0}, "ions_parts_pm_per_V": {"r13": 1.17, "r11": -0.33, "r33": 0.33, "r51": 0.13, "r22": -0.11, "r41": 0.08}, "refractive_indices_for_light_polarised": {"across c": 2.122, "along c": 2.119}}, "structure": {"cell": {"a": 6.942, "c": 19.256}, "sites": [["Mg", "9b", 0.0017, 0.321, 0], ["In", "3a", 0, 0, 0.1631], ["In", "3a", 0, 0, 0.5002], ["S", "3a", 0, 0, 0.294], ["S", "3a", 0, 0, 0.6294], ["S", "3a", 0, 0, 0.9594], ["S", "9b", 0.0149, 0.3456, 0.4613]], "relaxed_in": "r²SCAN+rVV10", "starting_structure": "a calculated one, made by putting other elements into a structure from the Materials Project or the Crystallography Open Database and relaxing it with the learned potential PET-OMat"}, "ground_state": {"method": "r²SCAN+rVV10", "program": "dft", "energy_above_hull_meV_per_atom": 78, "magnetic_order": "none"}, "notes_on_the_results": {"notes": ["The electrons' response keeps r²SCAN's own gap, which is about 2.1 eV on its k-mesh, though a mesh can miss the band edges. The cell is clamped, as above its acoustic resonances, so the part that a piezoelectric strain adds is left out.", "The product n³r is largest for about the same light and field as r."]}, "run_times": {"this_property": ["r²SCAN DFPT Raman tensors and χ⁽²⁾ with their ground state (11 atoms, 4×4×4 k-mesh, 6×6×6 k-mesh for the density and further k-points of its own for the field's response): 3.6 min on 16 vCPUs (Intel Xeon).", "r²SCAN+rVV10 finite-difference Γ-point phonons with their ground state (11 atoms, 4×4×4 k-mesh): 76 s on 16 vCPUs (AMD EPYC).", "r²SCAN DFPT permittivity and Born charges with their ground state (11 atoms, 4×4×4 k-mesh, further k-points of its own for the field's response): 25 s on 16 vCPUs (AMD EPYC).", "Together these used 84 vCPU-minutes."]}}